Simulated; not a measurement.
{"material": "amorphous SiO₂/largely crystalline HfO₂ with an oxide layer of 75% Al and 25% Ga", "family": "dipole layers between amorphous silica and largely crystalline hafnia", "design": {"dopant": "Ga", "codopant": "Al", "share": 75}, "added_cations_1e14_per_cm2": {"Al": 5.44, "Ga": 1.81}, "method": "Learned potentials made this structure. NEP89 quenched the two films, and PET-MAD relaxed them, and then, with every mass set to 25 u, melted the middle of the stack at 5000 K, held it at 3200 K for 4.5 ps, cooled it to 1400 K in 9 ps and then to 100 K, and relaxed it. r²SCAN at 500 eV (PAW, Γ point, dipole correction) then relaxed it for up to 12 steps, towards 0.12 eV/Å. Atoms tagged 0 stayed where the potentials put them, and those tagged 2 moved as one body. The undoped stacks' and crystalline oxides' values were calculated beforehand in the DFT code, with the same PAW files. A threshold shift is the vacuum step of a blank, which is the same stack with a layer of HfO₂, less this stack's.", "check_against_measurements": "This method missed its check: for six elements, differences between mean shifts were 0.32 V off, where 0.25 was allowed and predicting no change gives 0.44. That supports a large change's direction, and not its size. The other quantities are unchecked. Measured with Al alone, in other stacks: +40 mV for each 10¹⁴/cm² (Suarez-Segovia et al., IEEE Electron Device Letters), and +0.12 V for 0.56 nm of its oxide (Zheng et al., IEEE Transactions on Electron Devices, 2022). No measured shift was compared for Ga.", "limits": "There is no silicon channel, gate metal or fixed charge, and the layer was put at the interface by hand. The potentials have no explicit long-range electrostatics. PET-MAD's energies favour large dipoles more than r²SCAN's do, so it probably exaggerates differences between layers. The slab's free faces can set its gap. The melt's height is fixed by an assumed volume for each oxide, which the added thickness mostly repeats.", "note": "This is one small glass. Its step scatters from glass to glass by 0.6 to 1.2 V, depending on the layer, so only the mean of many is a prediction. A state's shares are as the DFT code divides it among the atoms, and another division would give other shares.", "zero_of_the_shifts": "The blank only adds HfO₂ to HfO₂, which should shift nothing, yet its vacuum step lies 0.26 ± 0.05 V from that of the stack with no layer, for an unknown cause. So the zero of these shifts is unsure by about that much, and those from the blank were mostly more negative than the measured ones.", "threshold_shift_of_all_cells_V": {"mean": 0.193, "standard_error": 0.076, "cells": 128, "mean_from_the_stack_with_no_layer": 0.458}, "r2SCAN": {"vacuum_step_hafnia_less_silica_eV": 0.758, "slab_gap_eV": 1.791, "highest_filled_state_shares": {"O": 0.95, "Si": 0.0, "Hf": 0.05, "Al": 0.0, "Ga": 0.0}, "lowest_empty_state_shares": {"O": 0.43, "Si": 0.56, "Hf": 0.0, "Al": 0.0, "Ga": 0.0}, "threshold_shift_V": -2.123, "largest_force_left_eV_per_angstrom": 0.116, "dopants": {"Al": {"effective_coordination_number": 3.98, "oxygen_bond_angstrom": 1.803, "share_of_its_oxygens_on_Si": 0.4, "share_of_its_oxygens_on_Hf": 0.55}, "Ga": {"effective_coordination_number": 3.84, "oxygen_bond_angstrom": 1.835, "share_of_its_oxygens_on_Si": 0.38, "share_of_its_oxygens_on_Hf": 0.5}}, "Si_O_Si_bridges": 38, "oxygens_on_one_Si": 19, "O_O_bonds": 0}, "structure_from_the_learned_potentials": {"cell_angstrom": [10.5, 10.5, 29.0], "elements": "O O O O O Si Si O Si Si Si Si O O O O O O Si O O O Si O Si Si O Si Si O O O O O O Si O O O O Si O O O O Si Si Si O O O Si Si Si O O O O O O O Si O O O Si O O Si Si O O Hf O O O Hf Hf O O O O Hf O O Hf O O Hf O Hf O O O Hf O O O O O Hf Hf O O O O O O O Hf O O O O O O O Hf Hf Hf Hf O O O O O Hf O O Hf Hf O O Hf Hf O O Hf Hf O Hf Hf O O O O Al O Ga Al Al Al Ga O O O O O O O O Al O Al", "tags": "00011101110100101100001110110011101000110001010010101100001001111000111112211211212111211122221112222112222221121112112221112222221211211211122111111111111111111111", "positions_angstrom": [[0.65, 7.372, 8.867], [7.923, 1.244, 9.096], [8.606, 9.774, 6.082], [3.106, 3.92, 13.344], [5.031, 0.287, 12.69], [8.108, 6.581, 10.202], [7.054, 9.508, 6.525], [6.198, 8.33, 12.939], [7.946, 2.806, 9.359], [6.531, 6.748, 12.783], [3.577, 5.791, 7.457], [2.246, 8.542, 11.505], [9.646, 9.429, 8.39], [1.666, 3.479, 5.53], [8.994, 7.955, 10.366], [0.365, 2.667, 7.629], [1.255, 4.88, 10.861], [2.569, 7.061, 11.037], [6.63, 6.561, 7.26], [2.725, 1.775, 7.152], [2.504, 6.864, 6.858], [7.392, 6.573, 8.705], [1.893, 4.132, 16.202], [7.411, 3.339, 10.698], [7.246, 4.192, 16.585], [6.426, 0.661, 8.833], [5.46, 0.57, 10.132], [10.434, 5.293, 11.73], [10.016, 9.482, 6.822], [9.395, 3.806, 5.758], [9.202, 5.395, 10.605], [7.918, 6.57, 13.586], [2.965, 1.317, 11.294], [0.58, 0.2, 6.639], [7.494, 1.326, 12.458], [1.262, 1.297, 7.642], [8.175, 3.65, 8.071], [7.003, 2.709, 5.831], [10.445, 3.972, 12.778], [6.863, 6.495, 11.198], [0.353, 3.848, 6.482], [1.536, 0.612, 9.07], [5.041, 6.431, 7.549], [5.475, 3.166, 12.427], [3.737, 4.37, 6.712], [4.592, 5.221, 16.914], [5.783, 1.675, 6.141], [3.136, 2.977, 6.147], [0.03, 6.659, 12.581], [4.432, 2.27, 5.414], [0.051, 1.261, 11.718], [7.929, 3.869, 6.484], [2.673, 5.557, 10.473], [4.25, 0.34, 11.289], [6.676, 9.743, 8.098], [6.801, 7.912, 6.356], [5.627, 1.62, 7.775], [6.175, 0.134, 5.699], [5.279, 5.732, 13.147], [0.434, 5.36, 7.099], [0.163, 8.031, 6.405], [10.288, 8.536, 9.59], [0.887, 9.21, 10.662], [7.89, 3.842, 13.22], [3.536, 9.381, 11.015], [0.928, 6.899, 7.311], [2.892, 5.455, 8.889], [7.207, 5.324, 6.374], [7.056, 2.872, 12.316], [4.442, 4.422, 12.582], [3.957, 4.824, 11.085], [7.589, 4.775, 18.025], [10.458, 8.302, 13.826], [1.574, 0.167, 21.574], [10.318, 8.272, 23.584], [6.843, 1.273, 19.911], [6.709, 7.688, 18.086], [3.321, 1.583, 22.057], [1.446, 6.977, 17.808], [10.367, 1.461, 19.864], [6.822, 0.213, 23.528], [2.177, 3.546, 19.466], [10.319, 6.832, 22.06], [0.965, 4.264, 17.512], [7.071, 2.632, 16.469], [8.683, 5.679, 19.449], [5.07, 7.946, 21.77], [5.053, 9.133, 17.691], [1.568, 10.458, 19.439], [7.016, 7.66, 16.146], [5.07, 9.42, 23.159], [8.581, 5.418, 21.574], [3.32, 0.214, 23.53], [8.567, 7.944, 21.772], [1.844, 0.562, 15.935], [1.479, 1.436, 17.953], [10.08, 4.179, 19.516], [6.816, 8.272, 23.586], [5.07, 2.698, 21.767], [6.822, 5.462, 23.529], [5.07, 4.169, 23.157], [1.415, 5.481, 19.407], [9.202, 1.944, 14.644], [10.323, 5.463, 23.534], [3.32, 5.464, 23.532], [3.321, 8.274, 23.584], [8.581, 0.166, 21.574], [1.573, 5.416, 21.575], [10.322, 0.212, 23.532], [0.038, 8.302, 17.315], [8.526, 4.721, 15.624], [8.571, 2.695, 21.772], [3.438, 1.287, 19.89], [1.942, 9.455, 17.611], [4.561, 4.113, 18.074], [1.57, 7.945, 21.773], [8.83, 7.302, 18.023], [3.266, 7.921, 18.3], [3.319, 6.834, 22.059], [6.818, 6.833, 22.06], [1.571, 9.419, 23.159], [3.062, 6.63, 19.817], [7.03, 9.37, 19.205], [4.803, 6.682, 17.608], [5.075, 0.17, 21.573], [10.322, 3.022, 23.581], [8.571, 9.418, 23.159], [6.819, 3.024, 23.583], [1.573, 2.695, 21.77], [1.573, 4.168, 23.159], [8.567, 0.215, 19.376], [3.323, 3.023, 23.583], [6.941, 6.679, 19.869], [3.468, 2.534, 18.266], [6.82, 1.585, 22.058], [10.396, 6.676, 20.0], [3.373, 9.314, 19.718], [8.574, 4.168, 23.158], [5.214, 0.002, 19.468], [10.311, 9.449, 19.098], [6.741, 10.163, 13.364], [10.322, 1.582, 22.057], [5.072, 5.419, 21.573], [3.119, 5.244, 16.164], [4.924, 1.135, 17.756], [9.17, 9.83, 13.44], [0.57, 2.872, 18.879], [2.706, 2.686, 16.26], [8.052, 1.233, 15.985], [1.376, 0.773, 10.763], [10.052, 0.941, 13.357], [9.292, 3.761, 14.269], [8.218, 6.607, 15.371], [0.848, 4.075, 14.966], [1.206, 1.491, 14.114], [5.892, 4.918, 15.988], [1.755, 8.77, 13.018], [3.608, 10.469, 15.558], [8.789, 0.45, 17.412], [0.52, 9.55, 15.519], [6.568, 0.125, 15.345], [1.537, 3.209, 13.55], [9.94, 7.298, 15.5], [5.1, 10.448, 16.429]]}, "structure_after_r2SCAN": {"cell_angstrom": [10.5, 10.5, 29.0], "elements": "O O O O O Si Si O Si Si Si Si O O O O O O Si O O O Si O Si Si O Si Si O O O O O O Si O O O O Si O O O O Si Si Si O O O Si Si Si O O O O O O O Si O O O Si O O Si Si O O Hf O O O Hf Hf O O O O Hf O O Hf O O Hf O Hf O O O Hf O O O O O Hf Hf O O O O O O O Hf O O O O O O O Hf Hf Hf Hf O O O O O Hf O O Hf Hf O O Hf Hf O O Hf Hf O Hf Hf O O O O Al O Ga Al Al Al Ga O O O O O O O O Al O Al", "tags": "00011101110100101100001110110011101000110001010010101100001001111000111112211211212111211122221112222112222221121112112221112222221211211211122111111111111111111111", "positions_angstrom": [[0.65, 7.372, 8.867], [7.923, 1.244, 9.096], [8.606, 9.774, 6.082], [3.106, 3.903, 13.26], [5.091, 0.252, 12.662], [8.107, 6.593, 10.197], [7.054, 9.508, 6.525], [6.25, 8.318, 12.965], [7.989, 2.803, 9.37], [6.545, 6.737, 12.761], [3.577, 5.791, 7.457], [2.308, 8.515, 11.478], [9.646, 9.429, 8.39], [1.666, 3.479, 5.53], [8.992, 7.971, 10.36], [0.365, 2.667, 7.629], [1.264, 4.871, 10.805], [2.622, 7.029, 11.034], [6.63, 6.561, 7.26], [2.725, 1.775, 7.152], [2.504, 6.864, 6.858], [7.392, 6.573, 8.705], [1.984, 4.132, 16.031], [7.43, 3.343, 10.694], [7.292, 4.295, 16.494], [6.426, 0.661, 8.833], [5.464, 0.566, 10.118], [10.449, 5.298, 11.683], [10.016, 9.482, 6.822], [9.395, 3.806, 5.758], [9.207, 5.411, 10.568], [7.958, 6.502, 13.499], [2.971, 1.258, 11.299], [0.58, 0.2, 6.639], [7.532, 1.309, 12.406], [1.262, 1.297, 7.642], [8.175, 3.65, 8.071], [7.003, 2.709, 5.831], [10.446, 3.96, 12.688], [6.845, 6.521, 11.162], [0.353, 3.848, 6.482], [1.536, 0.612, 9.07], [5.041, 6.431, 7.549], [5.5, 3.143, 12.411], [3.737, 4.37, 6.712], [4.624, 5.236, 16.68], [5.783, 1.675, 6.141], [3.136, 2.977, 6.147], [0.078, 6.671, 12.508], [4.432, 2.27, 5.414], [0.008, 1.235, 11.631], [7.929, 3.869, 6.484], [2.699, 5.529, 10.47], [4.278, 0.306, 11.287], [6.676, 9.743, 8.098], [6.801, 7.912, 6.356], [5.627, 1.62, 7.775], [6.175, 0.134, 5.699], [5.282, 5.725, 13.091], [0.434, 5.36, 7.099], [0.163, 8.031, 6.405], [10.296, 8.538, 9.594], [0.927, 9.191, 10.645], [7.909, 3.804, 13.231], [3.59, 9.344, 10.963], [0.928, 6.899, 7.311], [2.892, 5.455, 8.889], [7.207, 5.324, 6.374], [7.082, 2.854, 12.307], [4.468, 4.399, 12.544], [3.989, 4.775, 11.034], [7.448, 5.21, 17.795], [10.523, 8.339, 13.761], [1.688, 0.184, 21.446], [10.432, 8.289, 23.456], [6.957, 1.263, 19.768], [6.797, 7.631, 17.929], [3.435, 1.6, 21.929], [1.546, 7.026, 17.668], [10.479, 1.476, 19.745], [6.937, 0.231, 23.4], [2.198, 3.545, 19.386], [10.433, 6.849, 21.932], [1.164, 4.306, 17.39], [7.314, 2.73, 16.66], [8.77, 5.734, 19.335], [5.184, 7.964, 21.642], [5.148, 9.144, 17.558], [1.681, 10.491, 19.335], [7.141, 7.74, 15.986], [5.185, 9.437, 23.031], [8.696, 5.435, 21.446], [3.435, 0.231, 23.402], [8.682, 7.961, 21.644], [1.934, 0.576, 15.827], [1.565, 1.477, 17.82], [10.016, 4.163, 19.192], [6.931, 8.29, 23.459], [5.184, 2.715, 21.639], [6.936, 5.48, 23.401], [5.185, 4.186, 23.029], [1.549, 5.509, 19.272], [9.239, 1.951, 14.596], [10.438, 5.48, 23.406], [3.435, 5.482, 23.404], [3.436, 8.291, 23.456], [8.696, 0.184, 21.446], [1.687, 5.434, 21.447], [10.437, 0.229, 23.404], [0.127, 8.354, 17.217], [8.611, 4.755, 15.56], [8.685, 2.712, 21.644], [3.532, 1.32, 19.765], [2.04, 9.518, 17.466], [4.525, 4.181, 17.886], [1.684, 7.962, 21.645], [8.945, 7.378, 17.911], [3.359, 7.958, 18.141], [3.433, 6.851, 21.931], [6.932, 6.851, 21.932], [1.685, 9.436, 23.031], [3.177, 6.642, 19.644], [7.121, 9.354, 19.048], [4.849, 6.708, 17.336], [5.19, 0.188, 21.446], [10.437, 3.039, 23.453], [8.685, 9.435, 23.031], [6.933, 3.041, 23.455], [1.688, 2.712, 21.642], [1.687, 4.185, 23.031], [8.654, 0.165, 19.276], [3.437, 3.04, 23.456], [7.046, 6.745, 19.779], [3.496, 2.567, 18.149], [6.934, 1.602, 21.93], [10.504, 6.654, 19.86], [3.473, 9.332, 19.579], [8.688, 4.186, 23.03], [5.322, 0.018, 19.348], [10.448, 9.453, 19.02], [6.815, 10.153, 13.359], [10.436, 1.599, 21.929], [5.186, 5.436, 21.445], [3.186, 5.249, 15.875], [4.961, 1.165, 17.638], [9.174, 9.826, 13.379], [0.623, 2.882, 18.751], [2.778, 2.676, 16.074], [8.118, 1.286, 15.981], [1.383, 0.723, 10.766], [10.038, 0.947, 13.292], [9.356, 3.76, 14.232], [8.328, 6.632, 15.272], [0.851, 4.03, 14.867], [1.215, 1.472, 13.977], [5.909, 4.818, 15.766], [1.838, 8.774, 12.984], [3.684, 10.476, 15.416], [8.926, 0.391, 17.299], [0.584, 9.577, 15.394], [6.622, 0.227, 15.298], [1.545, 3.177, 13.447], [10.05, 7.297, 15.391], [5.141, 10.474, 16.337]]}, "run_times": ["melt and quench of 2 cells with the learned potential PET-MAD, 64 runs (164 atoms): 2,020 to 6,448 s each on 4 vCPUs (AMD EPYC, Intel Xeon).", "r²SCAN relaxation, 128 runs (164 atoms): 102 to 666 s each on 16 vCPUs (AMD EPYC, Intel Xeon).", "HSE06 single point, 4 runs (164 atoms): 408 to 1,128 s each on 16 vCPUs (AMD EPYC, Intel Xeon)."]}